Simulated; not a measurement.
{"formula": "La2O2(CO3)", "space_group": "Ama2", "property": "Seebeck coefficient against doping and temperature", "of": {"carriers": "holes"}, "method": {"name": "Boltzmann equation at a constant relaxation time, on HSE06's bands with spin–orbit coupling, as our own script fitted them to its levels and r²SCAN's", "program": "The DFT code and BoltzTraP2 26.3.1", "known_error": "In our only tests with gaps over 1 eV in r²SCAN, on three oxides and TiCoSb, whose gaps reach 2.2 eV, it fell short of all 14 measured coefficients, typically by a third. Our checks add no k-points between the lines that a note describes, so a value can occasionally be off by several times what they show, above all where many bands cross near an edge, as in a supercell."}, "notes": ["Each mass is that of one parabolic band with as many holes and the same conductivity or Seebeck coefficient.", "While one sign of carrier conducts, the coefficient depends on how the relaxation time changes with energy, and not on its length. The second set of values has scattering in proportion to the density of states, which in doped crystals missed measurements by more, nearly always falling short, and sometimes had the wrong sign.", "The highest power factor is sought among the dopings of 10¹⁷ to 10²¹ per cm³ that give the coefficient the carriers' own sign, and leave the Fermi level within 0.5 eV of the gap.", "Doping only moves the Fermi level in the static crystal's bands, which is crude at 10²¹ per cm³. Phonon drag and polarons are left out, and whether the crystal can be so doped or so heated isn't calculated.", "The remaining notes are on the crystal's structure and ground state.", "The gap in r²SCAN is typically 20 to 30% too narrow, by our tests."], "caution": "Some of these results are doubtful; see the notes after them.", "structure": {"cell": {"a": 16.006, "b": 7.002, "c": 4.115}, "sites": [["La", "8c", 0.0953, 0.1672, 0], ["C", "4b", 0.25, 0.0358, 0.3905], ["O", "4b", 0.25, 0.1223, 0.1177], ["O", "8c", 0.0568, 0.3325, 0.5013], ["O", "8c", 0.179, 0.4941, 0.0213]], "relaxed_in": "r²SCAN", "starting_structure": "a calculated one from the Materials Project"}, "values": {"net_doping_per_cm3": [1e+18, 1e+19, 1e+20, 1e+21], "seebeck_coefficient_microvolt_per_K": {"300 K": [669, 471, 275, 94], "600 K": [737, 538, 340, 146], "900 K": [772, 574, 376, 179]}, "seebeck_coefficient_with_scattering_by_density_of_states_microvolt_per_K": {"300 K": [635, 437, 245, 82], "600 K": [710, 512, 315, 121], "900 K": [742, 544, 345, 146]}, "seebeck_coefficient_by_axis_microvolt_per_K": {"a": {"300 K": [null, null, null, null], "600 K": [null, null, null, null], "900 K": [null, null, null, null]}, "b": {"300 K": [672, 474, 278, 94], "600 K": [734, 536, 337, 140], "900 K": [764, 566, 368, 168]}, "c": {"300 K": [669, 471, 275, 94], "600 K": [736, 538, 340, 146], "900 K": [771, 572, 374, 177]}}, "conductivity_over_relaxation_time_1e18_per_ohm_m_s": {"300 K": [0.013, 0.13, 1.3, 12], "600 K": [0.012, 0.12, 1.2, 11], "900 K": [0.01, 0.1, 1.0, 9.4]}, "conductivity_over_relaxation_time_by_axis_1e18_per_ohm_m_s": {"a": {"300 K": [null, null, null, null], "600 K": [null, null, null, null], "900 K": [null, null, null, null]}, "b": {"300 K": [0.018, 0.18, 1.8, 18], "600 K": [0.017, 0.17, 1.7, 16], "900 K": [0.014, 0.14, 1.4, 13]}, "c": {"300 K": [0.02, 0.2, 2.0, 19], "600 K": [0.019, 0.19, 1.9, 18], "900 K": [0.016, 0.16, 1.6, 15]}}, "fermi_level_below_the_valence_band_top_eV": {"300 K": [-0.14, -0.08, -0.01, 0.08], "600 K": [-0.33, -0.21, -0.09, 0.06], "900 K": [-0.54, -0.36, -0.18, 0.02]}, "conductivity_mass_in_electron_masses": {"300 K": [2.2, 2.2, 2.2, 2.3], "600 K": [2.4, 2.4, 2.4, 2.5], "900 K": [2.7, 2.7, 2.8, 3.0]}, "seebeck_mass_in_electron_masses": {"300 K": [3.9, 3.9, 3.9, 3.4], "600 K": [3.3, 3.3, 3.3, 2.9], "900 K": [2.9, 2.9, 2.9, 2.7]}, "highest_power_factor_over_relaxation_time_1e10_W_per_m_K2_s": {"300 K": 13, "600 K": 25, "900 K": 30}, "doping_at_that_power_factor_per_cm3": {"300 K": 4e+20, "600 K": 7e+20, "900 K": 1e+21}, "seebeck_coefficient_at_that_power_factor_microvolt_per_K": {"300 K": 160, "600 K": 174, "900 K": 182}, "gap_of_these_bands_eV": 5.48}, "ground_state": {"method": "r²SCAN", "program": "dft", "energy_above_hull_meV_per_atom": 23, "magnetic_order": "none"}, "notes_on_the_results": {"notes": ["The bands are r²SCAN's, corrected by a fit to HSE06's own levels at 39 k-points. Near the edges the fit misses a point that is left out of it by about 6 meV, on average.", "The bands have a gap of 5.48 eV. HSE06 places f bands only roughly, so these results would be unreliable if the narrow f bands of La lay near a band edge, which this calculation doesn't tell.", "The sums count the calculated bands' states within 1.2 eV of the band edges, with BoltzTraP2's limit on the Fermi function's argument (fd._FD_XMAX) set to 60. For the second set, our script finds the mean squared velocity at each energy in bins of 0.005 meV, on up to eight randomly shifted k-meshes.", "BoltzTraP2 interpolated the bands from 405 k-points that symmetry leaves distinct, and misses further points near the edges by about 1 meV. The crystal's lattice planes lie up to 16.0 Å apart, so each k-point near a band edge was put on a line of 16 across the zone, at right angles to those planes. As a check, the sums were repeated with lines of half as many, and with a Fourier series that is smoother from one line to the next, each time with other random shifts. That changes the given tables of Seebeck coefficients and conductivities by 5% or less, with a coefficient's size taken as at least 86 μV/K and at most 500. Any that it changes by over 5%, or doesn't give, is null, as is an axis's coefficient wherever its conductivity is. So is any mass or power factor that rests on one, or itself changes by over 10%, or whose best doping isn't settled. The values along an axis are null wherever it conducts under 2% as well as the best, since the fit's errors of a few meV can exceed the bands' own dispersion along it.", "The values without an axis are for grains of all orientations side by side. It can conduct under 5% as well along a as it does at best, so the coefficient there is of little use.", "The remaining notes are on the crystal's structure and ground state.", "The crystal lies 23 meV per atom above another structure of this formula, one from the Materials Project in space group C2/c."]}, "run_times": {"this_property": ["r²SCAN+SOC single point with band energies, 3 runs (16 atoms, 48 k-points): from 22 s (bands at 7 k-points) to 49 s (bands at 49 k-points) on 16 vCPUs (Intel Xeon), summing to 1.9 min.", "Gaussian-process model of a hybrid's correction to the bands, 3 runs: 2 to 3 s each on 4 vCPUs (Intel Xeon), summing to 7 s.", "HSE06+SOC single point with band energies, 2 runs (16 atoms, 16 k-points, light settings): 3.4 min (bands at 14 k-points) and 8.1 min (bands at 18 k-points) on 16 vCPUs (Intel Xeon).", "r²SCAN+SOC single point with band energies, 3 runs (16 atoms, 48 k-points, bands at 108 k-points): 2.0 to 2.4 min each on 16 vCPUs (Intel Xeon), summing to 6.6 min.", "BoltzTraP2, band interpolation and Boltzmann transport, 3 runs (16 atoms, 24 bands): from 24 s (225 irreducible k-points) to 55 s (405 irreducible k-points) on 4 vCPUs (AMD EPYC), summing to 2.0 min.", "Together these used 5.5 vCPU-hours."]}}